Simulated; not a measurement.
{"formula": "NaYbS2", "space_group": "R-3m", "property": "relaxed structure and ground state", "method": {"name": "BEEF-vdW", "program": "VASP 6.6.1", "in_general": "The crystal is relaxed with density functional theory in VASP, a plane-wave PAW code, using BEEF-vdW, a nonlocal van der Waals functional that was trained on molecules, solids and surfaces, with spin. DFT starts from a learned potential's guess (PET-MAD or PET-OMat) where that lies near the starting structure, and from the starting structure too where the guess goes far. A few collinear magnetic orders are tried wherever a moment survives, and the relaxation keeps the starting symmetry unless such an order lowers it. All this is at 0 K, for perfectly ordered crystals, without zero-point energy, spin–orbit coupling or a Hubbard U. VASP gives the energies, forces and stresses, and our own optimiser moves the atoms and the cell, with the stress corrected for the finite cutoff.", "caveats": ["The ground state's runs didn't search the filling of the open d or f shell, so a state of lower energy, perhaps with a gap, may have been missed."]}, "notes": ["Yb's 4f electrons are in the valence. Functionals often place such levels poorly, and we haven't tested BEEF-vdW on them."], "caution": "Some of these results are doubtful; see the notes after them.", "structure": {"cell": {"a": 3.999, "c": 19.843}, "sites": [["Na", "3a", 0, 0, 0], ["Yb", "3b", 0, 0, 0.5], ["S", "6c", 0, 0, 0.2425]], "relaxed_in": "BEEF-vdW", "starting_structure": "a measured one from the Crystallography Open Database", "before_relaxation": {"space_group": "R-3m", "cell": {"a": 3.901, "c": 19.736}, "sites": [["Na", "3a", 0, 0, 0], ["Yb", "3b", 0, 0, 0.5], ["S", "6c", 0, 0, 0.2428]]}}, "values": {"volume_Å3_per_atom": 22.9, "density_g_per_cm3": 4.72, "formation_energy_eV_per_atom": -1.589, "band_gap_eV": 0.0, "magnetic_order": "antiferromagnetic", "net_spin_moment_μB_per_formula_unit": 0.0, "largest_atomic_spin_moment_μB": 0.48}, "measured": ["Measured at 293 K: a = 3.901 Å and c = 19.736 Å (Schleid and Lissner, European Journal of Solid State and Inorganic Chemistry 30, 829, 1993; COD 4030532). The relaxed volume is 5.7% larger. In the measured cell, the relaxed fractional coordinates put every atom within 0.01 Å of its measured place."], "notes_on_the_results": {"notes": ["Relaxed NaYbS₂: space group R-3m, 4 atoms in the primitive cell, 22.90 Å³ per atom, 4.72 g/cm³", "Neighbours: Na has 6 S at 2.93 Å [NaS₆ octahedron, angles 86 to 94°]. Yb has 6 S at 2.76 Å [YbS₆ octahedron, angles 87 to 93°]. S has 3 Yb at 2.76 Å and 3 Na at 2.93 Å. The shortest Na–Na distance is 4.00 Å and Yb–Yb 4.00 Å.", "Formation energy: −1.589 eV per atom, from bcc Na (space group Im-3m), fcc Yb (space group Fm-3m) and orthorhombic S₈ (space group Fddd).", "Magnetism: undecided, since the lowest states are too close to rank with confidence. One has a net moment of 0.7 μB per formula unit, and the results here are for another, which is antiferromagnetic, with no net moment. Spins are parallel out to 6.93 Å, and opposed in all of the Yb–Yb pairs at 7.01 Å and in none at 8.00 Å. The spins form alternating (001) layers, 6.6 Å apart. The moments within atomic spheres, whose radii are about 0.4 of each atom's shortest bond and so grow with it, are Yb ±0.48, S ±0.10 μB.", "This is the lowest state found from 11 collinear starts. On the structure relaxed from parallel spins, rougher runs with fewer k-points give the states these energies in meV per Yb, by the share of Yb–Yb pairs that are opposed: this order (none at 4.00 Å, none at 6.93 Å and all at 7.01 Å), −3.8; parallel, 0; 2/3 at 4.00 Å, 2/3 at 6.93 Å and 1/3 at 7.01 Å, +4.8; 2/3 at 4.00 Å, 2/3 at 6.93 Å and 2/3 at 7.01 Å, +5.2. With the full k-points, and relaxed only where that promised a gain, this state lies 2.4 meV per Yb below parallel spins. Relaxing this order promised next to no gain, so its structure is the one to which the parallel start relaxed. The list leaves out further states, from +7.4 up.", "Band gap (BEEF-vdW): none, so it is a metal. The density of states at the Fermi level, averaged over about 0.1 eV, is 1.25 per eV per atom."]}, "run_times": {"this_calculation": ["VASP, BEEF-vdW single point, 15 runs: from 32 s (4 atoms, 256 k-points, light settings) to 16 min (8 atoms, 128 k-points, spin-polarised, light settings) on 16 vCPUs, summing to 51 min.", "VASP, BEEF-vdW single point, 2 runs (16 atoms, 64 k-points, spin-polarised, light settings): 3.8 to 4.6 min each on 32 vCPUs (Intel Xeon).", "The learned potential PET-OMat, finite-difference Hessian to precondition DFT's relaxation, 3 runs (4 atoms): 9 to 10 s each on 4 vCPUs (Intel Xeon), summing to 28 s.", "VASP, BEEF-vdW relaxation, 3 runs (4 atoms, spin-polarised): from 4.2 min (242 k-points, 5 steps) to 10 min (1,350 k-points, 4 steps) on 16 vCPUs (Intel Xeon), summing to 23 min.", "VASP, BEEF-vdW single point with band energies (8 atoms, 675 k-points, bands at 88 k-points, spin-polarised): 7.5 min on 16 vCPUs (Intel Xeon).", "Together these used 26 vCPU-hours."]}}